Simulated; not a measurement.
{"formula": "RbAgBr6", "space_group": "P-1", "property": "spin–orbit splittings at the band edges", "method": {"name": "r²SCAN with spin–orbit coupling", "program": "dft", "known_error": "In our tests on 11 semiconductors with no atom heavier than tellurium, r²SCAN's split-off energies were typically 5% under the measured ones (in Carrier and Wei, arXiv:cond-mat/0403409), while its gaps are usually too narrow, and its spin splittings have had only one test against measurement (Sakano et al., arXiv:1205.3005)."}, "notes": ["The bands, and so the gap, were made self-consistent with spin–orbit coupling, with no atom moved.", "The crystal has an inversion, which with time reversal keeps every level twofold, so no band's spins are split.", "Coordinates of k are in the reciprocal axes of the conventional cell.", "The remaining notes are on the crystal's structure and ground state.", "r²SCAN+rVV10 puts Cu's and Ag's filled d levels too high, so such a compound's gap is typically 1 to 2 eV too narrow, and can close."], "caution": "The crystal's structure or ground state is in some doubt; see the notes after the results.", "values": {"r²SCAN_gap_without_the_coupling_eV": 1.23, "r²SCAN_gap_with_the_coupling_eV": 1.2, "valence_top_at": "zone-boundary point k = (0.5, −0.5, 0.5)", "conduction_bottom_at": "near k = (0.25, −0.28, 0.23)", "valence_spin_splitting_meV": 0, "valence_spin_splitting_coefficient_α_eV_Å": 0, "conduction_spin_splitting_meV": 0, "conduction_spin_splitting_coefficient_α_eV_Å": 0}, "structure": {"cell": {"a": 5.268, "b": 8.022, "c": 8.339, "alpha": 116.91, "beta": 97.62, "gamma": 109.56}, "sites": [["Rb", "1a", 0, 0, 0], ["Ag", "1h", 0.5, 0.5, 0.5], ["Br", "2i", 0.0993, 0.5635, 0.9057], ["Br", "2i", 0.201, 0.0769, 0.4625], ["Br", "2i", 0.3287, 0.759, 0.6905]], "relaxed_in": "r²SCAN+rVV10", "starting_structure": "a calculated one from the Alexandria database"}, "ground_state": {"method": "r²SCAN+rVV10", "program": "dft", "energy_above_hull_meV_per_atom": 91, "magnetic_order": "none"}, "notes_on_the_results": {"notes": ["Without the coupling, neither edge is a threefold level that lies clear of the other bands, so no split-off energy is given.", "The remaining notes are on the crystal's structure and ground state.", "The crystal's relaxation moved far from the starting structure."]}, "run_times": {"this_property": ["r²SCAN single point (8 atoms, 45 k-points): 10 s on 4 vCPUs (Intel Xeon).", "r²SCAN single point (8 atoms, 160 k-points): 5 s on 16 vCPUs (AMD EPYC).", "r²SCAN single point with band energies (8 atoms, 45 k-points, bands at 150 k-points): 6 s on 16 vCPUs (AMD EPYC).", "r²SCAN single point with band energies, 2 runs (8 atoms, 45 k-points): 16 s (bands at 15 k-points) and 26 s (bands at 60 k-points) on 4 vCPUs (Intel Xeon).", "r²SCAN+SOC single point with band energies (8 atoms, 45 k-points, with a search for the band edges over many further k-points): 12 s on 16 vCPUs (AMD EPYC).", "Together these used 9.6 vCPU-minutes."]}}